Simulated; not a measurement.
{"formula": "Nb4AlC2As", "space_group": "P-6m2", "property": "relaxed structure and formation energy", "method": {"name": "r²SCAN", "program": "dft", "known_error": "On alloys and other crystals with few anions or none in our tests, it missed measured formation enthalpies by 0.05 eV per atom and volumes by 1.5% on average. Its competing phases and elements may have used any of our builds. Put on one zero, their energies agreed within 0.13 meV per atom in nine of ten, but about one magnetic run in fifty ended in another state."}, "notes": ["A learned potential took the relaxation's first steps, and DFT finished it. No distortion of lower symmetry was looked for, except any that an order of spins or orbitals brings, so the crystal may be unstable against one.", "The hull is built from a list of measured and predicted phases of these elements, in the same method. Most of those were relaxed by a learned potential and then loosely by DFT, which in a few left the potential's cell as it was.", "In our tests the cohesive energies of 22 transition metals missed by 0.4 eV per atom on average, and a compound carries its elements' errors in proportion.", "The states at the Fermi level are averaged over about 0.1 eV.", "A label such as Nb1 counts that element's sites, in the structure's order.", "Our list of phases has no other structure of this formula, so none was compared."], "values": {"formation_energy_eV_per_atom": -0.648, "energy_above_hull_meV_per_atom": 35, "cohesive_energy_eV_per_atom": 6.57, "band_gap_eV": 0.0, "states_at_fermi_level_per_eV_per_atom": 0.36, "unenhanced_sommerfeld_coefficient_mJ_per_K2_per_mol_of_atoms": 0.86, "density_g_per_cm3": 7.11, "volume_Å3_per_atom": 14.52, "magnetic_order": "none", "dimensions_of_bonding": 3, "is_polar": false, "nearest_neighbours_Å": {"Nb–C": 2.19, "Nb–As": 2.65, "Nb–Al": 2.87}, "neighbours": {"Nb1": "3 C at 2.22 Å, 3 As at 2.65 Å and 9 Nb (3 at 3.01 and 6 at 3.23 Å) [NbC₃As₃ octahedron, angles 75 to 95°]", "Nb2": "3 C at 2.19 Å, 3 Al at 2.87 Å and 9 Nb (3 at 3.01 and 6 at 3.23 Å)", "Al": "6 Nb at 2.87 Å and 6 Al at 3.23 Å [anticuboctahedron]", "C": "6 Nb (3 at 2.19 and 3 at 2.22 Å)", "As": "6 Nb at 2.65 Å"}, "lowest_mixture_of_other_formulas": [{"formula": "Nb3CAs2", "space_group": "P6_3/mmc", "share_of_atoms": 0.375, "formation_energy_eV_per_atom": -0.782, "structure_is_from": "our own calculations"}, {"formula": "Nb6C5", "space_group": "C2/m", "share_of_atoms": 0.324, "formation_energy_eV_per_atom": -0.699, "structure_is_from": "the Materials Project"}, {"formula": "Nb3Al2C", "space_group": "P4_132", "share_of_atoms": 0.243, "formation_energy_eV_per_atom": -0.555, "structure_is_from": "the Materials Project"}, {"formula": "NbAl3", "space_group": "I4/mmm", "share_of_atoms": 0.059, "formation_energy_eV_per_atom": -0.481, "structure_is_from": "the Materials Project"}], "energy_above_that_mixture_meV_per_atom": 35}, "structure": {"cell": {"a": 3.23, "c": 12.856}, "sites": [["Nb", "2g", 0, 0, 0.3535], ["Nb", "2h", "1/3", "2/3", 0.17], ["Al", "1a", 0, 0, 0], ["C", "2i", "2/3", "1/3", 0.2598], ["As", "1d", "1/3", "2/3", 0.5]], "relaxed_in": "r²SCAN", "before_relaxation": {"source": "a calculated one from the Open Quantum Materials Database", "space_group": "P-6m2", "cell": {"a": 3.238, "c": 12.954}, "sites": [["Nb", "2g", 0, 0, 0.3525], ["Nb", "2h", "1/3", "2/3", 0.1689], ["Al", "1a", 0, 0, 0], ["C", "2i", "2/3", "1/3", 0.2587], ["As", "1d", "1/3", "2/3", 0.5]]}}, "notes_on_the_results": {"notes": ["Through its 3 C and 3 As, Nb1 shares a face with 1 Nb, edges with 9 Nb, and corners with 9 Nb (Nb–C/As–Nb 139 to 179°). Through its 3 C, Nb2 shares edges with 3 Nb, and corners with 9 Nb (Nb–C–Nb 95 to 179°). That count leaves out Al.", "The formation energy is relative to bcc Nb, fcc Al, graphite and black As (not its usual form).", "No lower state came from starting with parallel spins."]}, "run_times": {"relaxation_and_ground_state": ["The learned potential PET-MAD, first guess at the structure, which DFT may not use (8 atoms): 11 s on 4 vCPUs (AMD EPYC).", "r²SCAN single point, 5 runs (8 atoms): from 8 s (363 k-points, light settings) to 16 s (900 k-points) on 4 vCPUs (AMD EPYC), summing to 56 s.", "r²SCAN relaxation (8 atoms, 432 k-points, 4 steps): 14 s on 4 vCPUs (AMD EPYC).", "r²SCAN relaxation (8 atoms, 900 k-points, 4 steps): 9 s on 16 vCPUs (AMD EPYC).", "r²SCAN single point with band energies (8 atoms, 432 k-points, bands at 150 k-points): 24 s on 4 vCPUs (AMD EPYC).", "Together these used 9.4 vCPU-minutes."]}}